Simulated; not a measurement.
{"formula": "CuIn2", "space_group": "Fm-3m", "property": "phonon-limited electrical resistivity", "method": {"name": "Harmonic phonons and their coupling to the electrons by linear response in r²SCAN, without spin–orbit coupling, and then the Boltzmann equation, whose result our own script scales to the converged plasma energy", "program": "dft", "known_error": "In our tests it gave 0.35 to 1.6 times the measured resistivities of 37 compounds, and typically 0.85 times."}, "notes": ["The mesh of phonons stands for a supercell 13 Å wide. The electrons' smearing of 0.4 eV, with which the phonons were calculated, can hide a weak charge-density wave. For the sums over the Fermi surface, the phonons and their coupling were interpolated onto a much denser mesh.", "The wire is a square one along an edge of the cubic cell, whose walls scatter every electron diffusely. Wires in other directions may differ: in our two tests on cubic metals, they gave up to 7% more in NiAl, and about twice as much in ReO₃.", "In our tests on 20 superconductors, λ in r²SCAN was typically 1.5 times the value inferred from experiment."], "caution": "Some of these results are doubtful; see the notes after them.", "values": {"resistivity_300K_microohm_cm": 4.9, "resistivity_rise_300K_percent_per_K": 0.35, "resistivity_77K_microohm_cm": 0.93, "resistivity_of_8nm_wire_along_best_of_three_axes_300K_microohm_cm": 15, "current_weighted_mean_free_path_300K_nm": 20, "drude_lifetime_300K_fs": 14, "electronic_thermal_conductivity_by_wiedemann_franz_300K_W_per_m_K": 150, "plasma_energy_eV": 8.5, "root_mean_square_fermi_speed_1e6_m_per_s": 1.35, "states_of_both_spins_at_fermi_level_per_eV_per_atom": 0.32, "electron_phonon_coupling_lambda": 0.32, "transport_electron_phonon_coupling": 0.3, "phonon_energy_below_which_half_of_the_transport_coupling_lies_meV": 12, "phonon_energy_below_which_half_of_the_resistivity_at_77K_lies_meV": 12}, "structure": {"cell": {"a": 6.295}, "sites": [["Cu", "4a", 0, 0, 0], ["In", "8c", 0.25, 0.25, 0.25]], "relaxed_in": "r²SCAN", "starting_structure": "a calculated one from the Alexandria database"}, "ground_state": {"method": "r²SCAN", "program": "dft", "energy_above_hull_meV_per_atom": 0, "magnetic_order": "none"}, "notes_on_the_results": {"notes": ["In μΩ cm, the resistivity is 1207 times the transport coupling, λ_tr, over the square of the plasma energy in eV, times 0.98 for how fully 300 K excites the phonons, and times 0.99 for the rest: the current favours the states that scatter least, and the bands change within kT of the Fermi level. The rise with temperature and the value at 77 K are by Ziman's formula, which at 77 K lay 10 to 80% above the full Boltzmann equation in our tests.", "The mean free path isn't scaled to the converged plasma energy, and its convergence with the mesh for the Fermi surface wasn't checked. With an eighth of the points on the mesh for the Fermi surface, the resistivity comes out within 1%, and the wire's differs by under 1%. The full mesh's density of states is within 3% of the converged one. The phonons' own mesh wasn't refined. The phonons were calculated directly at none of the wavevectors that would double the primitive cell, so an instability there could be missed.", "The remaining notes are on the crystal's structure and ground state.", "Learned potentials relaxed some other structures of this formula and put them higher, and DFT didn't calculate them, so one may still be lower."]}, "run_times": {"this_property": ["r²SCAN single point (3 atoms, 5×5×5 k-mesh): 6 s on 4 vCPUs (Intel Xeon).", "r²SCAN relaxation, 2 runs (3 atoms, 4 steps): 5 s (9×9×9 k-mesh) and 9 s (15×15×15 k-mesh) on 4 vCPUs (Intel Xeon).", "r²SCAN DFPT electron–phonon coupling with its ground state, Boltzmann resistivity and Eliashberg equations (3 atoms, 9×9×9 k-mesh, 3×3×3 q-mesh, 22×22×22 fine k- and q-mesh): 6.0 min on 16 vCPUs (Intel Xeon).", "Together these used 97 vCPU-minutes."]}}